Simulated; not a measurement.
{"formula": "Sr3Ni4Ga2", "space_group": "C2/m", "property": "Bader charges", "method": {"name": "r²SCAN, with Bader's analysis of the density", "program": "our DFT code", "known_error": "In our tests on over 100 crystals, our DFT code's and VASP's mean charges of an element differed by 0.01 e in the median, and by about 0.3 e at most, in perchlorates, where our DFT code's match a calculation with all the electrons."}, "notes": ["Sites are numbered by element in the order of the structure's list, and are given only where an element's atoms differ by 0.05 e or more.", "A Bader charge is not an oxidation state: in a salt it's usually smaller, and in an alloy it also counts how the atoms share the space.", "Our own script averages the atoms' charges, and gives any maximum of the density on a bond between two like atoms of a non-metal or metalloid to those atoms.", "Electrons between the atoms, as in an electride, count as an atom's unless the density has a maximum there."], "structure": {"cell": {"a": 10.903, "b": 4.145, "c": 8.513, "beta": 102.27}, "sites": [["Sr", "2a", 0, 0, 0], ["Sr", "4i", 0.3808, 0, 0.616], ["Ni", "4i", 0.1012, 0, 0.6594], ["Ni", "4i", 0.2535, 0, 0.9188], ["Ga", "4i", 0.318, 0, 0.2113]], "relaxed_in": "r²SCAN", "starting_structure": "a calculated one from the Open Quantum Materials Database"}, "values": {"mean_charges_e": {"Sr": 1.27, "Ni": -0.77, "Ga": -0.36}, "charges_of_unlike_sites_e": {"Sr1": 1.31, "Sr2": 1.24, "Ni1": -0.93, "Ni2": -0.61}, "mean_basin_volumes_Å3": {"Sr": 20.5, "Ni": 20.6, "Ga": 22.0}}, "ground_state": {"method": "r²SCAN", "program": "our DFT code", "energy_above_hull_meV_per_atom": 40, "magnetic_order": "none"}, "run_times": {"this_property": ["Our DFT code, r²SCAN single point with Bader charges (9 atoms, 480 k-points): 16 s on 16 vCPUs (Intel Xeon)."]}}